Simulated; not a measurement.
{"formula": "LiCa3SbO6", "space_group": "R-3c", "property": "band gap", "method": {"name": "HSE06, without phonons or spin–orbit coupling, but for the values that name the coupling", "program": "dft"}, "notes": ["The change that spin–orbit coupling makes to the gap is from HSE06 made self-consistent with it.", "Coordinates of k are in the reciprocal axes of the conventional cell."], "values": {"band_gap_eV": 5.48, "gap_type": "indirect", "valence_top_at": "zone-boundary point k = (0.5, 0.5, 0)", "conduction_bottom_at": "Γ", "least_direct_gap_eV": 5.81, "least_direct_gap_at": "Γ", "band_gap_with_spin_orbit_eV": 5.48, "least_direct_gap_with_spin_orbit_eV": 5.81}, "structure": {"cell": {"a": 9.388, "c": 10.825}, "sites": [["Li", "6a", 0, 0, 0.25], ["Ca", "18e", 0.3455, 0, 0.25], ["Sb", "6b", 0, 0, 0], ["O", "36f", 0.0335, 0.1865, 0.3945]], "relaxed_in": "r²SCAN", "starting_structure": "a calculated one from the Materials Cloud three-dimensional crystals database, as copied in the data set Massive Atomic Diversity"}, "ground_state": {"method": "r²SCAN", "program": "dft", "energy_above_hull_meV_per_atom": 0, "band_gap_eV": 4.46, "band_gap_with_spin_orbit_eV": 4.46, "magnetic_order": "none"}, "notes_on_the_results": {"on_the_method": {"known_error": "In our tests on crystals other than halides to which it gave 4 to 6 eV, HSE06 missed 14 measured band gaps by 0.4 eV on average, nearly always too narrow, and 28 edges of absorption by as much, either way."}}, "run_times": {"this_property": ["HSE06 single point with band energies (22 atoms, 3×3×3 k-mesh, bands at 2 k-points): 68 s on 16 vCPUs (AMD EPYC).", "HSE06+SOC single point with band energies (22 atoms, 3×3×3 k-mesh, bands at 2 k-points): 4.5 min on 32 vCPUs (AMD EPYC).", "Together these used 2.7 vCPU-hours."]}}